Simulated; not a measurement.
{"formula": "Zr3C2Sb", "space_group": "P6_3/mmc", "property": "relaxed structure and formation energy", "method": {"name": "r²SCAN", "program": "dft", "known_error": "On alloys and other crystals with few anions or none in our tests, it missed measured formation enthalpies by 0.05 eV per atom and volumes by 1.5% on average. Its competing phases and elements may have used any of our builds. Put on one zero, their energies agreed within 0.13 meV per atom in nine of ten, but about one magnetic run in fifty ended in another state."}, "notes": ["A learned potential took the relaxation's first steps, and DFT finished it. No distortion of lower symmetry was looked for, except any that an order of spins or orbitals brings, so the crystal may be unstable against one.", "The values with spin–orbit coupling rest on a further run, with no atom moved. All the others leave it out.", "The hull is built from a list of measured and predicted phases of these elements, in the same method. Most of those were relaxed by a learned potential and then loosely by DFT, which in a few left the potential's cell as it was.", "In our tests the cohesive energies of 22 transition metals missed by 0.4 eV per atom on average, and a compound carries its elements' errors in proportion.", "The states at the Fermi level are averaged over about 0.1 eV.", "A label such as Zr1 counts that element's sites, in the structure's order.", "The formation energy is relative to ω-Zr (lower in r²SCAN than its usual form), graphite and rhombohedral Sb.", "Our list of phases has no other structure of this formula, so none was compared."], "values": {"formation_energy_eV_per_atom": -0.952, "energy_above_hull_meV_per_atom": 0, "cohesive_energy_eV_per_atom": 6.76, "band_gap_eV": 0.0, "states_at_fermi_level_per_eV_per_atom": 0.36, "unenhanced_sommerfeld_coefficient_mJ_per_K2_per_mol_of_atoms": 0.85, "density_g_per_cm3": 7.11, "volume_Å3_per_atom": 16.32, "magnetic_order": "none", "formation_energy_with_spin_orbit_eV_per_atom": -0.953, "band_gap_with_spin_orbit_eV": 0.0, "states_at_fermi_level_with_spin_orbit_per_eV_per_atom": 0.37, "dimensions_of_bonding": 3, "is_polar": false, "nearest_neighbours_Å": {"Zr–C": 2.28, "Zr–Sb": 3.03}, "neighbours": {"Zr1": "6 C at 2.41 Å and 12 Zr (6 at 3.22 and 6 at 3.41 Å) [ZrC₆ octahedron]", "Zr2": "3 C at 2.28 Å, 3 Sb at 3.03 Å and 9 Zr (3 at 3.22 and 6 at 3.41 Å)", "C": "6 Zr (3 at 2.28 and 3 at 2.41 Å) [CZr₆ octahedron, angles 87 to 97°]", "Sb": "6 Zr at 3.03 Å and 6 Sb at 3.41 Å [anticuboctahedron]"}, "lowest_mixture_of_other_formulas": [{"formula": "ZrC", "space_group": "Fm-3m", "share_of_atoms": 0.667, "formation_energy_eV_per_atom": -1.003, "structure_is_from": "the Materials Project"}, {"formula": "ZrSb", "space_group": "Cmcm", "share_of_atoms": 0.333, "formation_energy_eV_per_atom": -0.814, "structure_is_from": "the Materials Project"}], "energy_above_that_mixture_meV_per_atom": -13}, "structure": {"cell": {"a": 3.41, "c": 19.455}, "sites": [["Zr", "2a", 0, 0, 0], ["Zr", "4f", "1/3", "2/3", 0.1313], ["C", "4f", "1/3", "2/3", 0.5717], ["Sb", "2b", 0, 0, 0.25]], "relaxed_in": "r²SCAN", "before_relaxation": {"source": "a calculated one from the Open Quantum Materials Database", "space_group": "P6_3/mmc", "cell": {"a": 3.407, "c": 19.605}, "sites": [["Zr", "2a", 0, 0, 0], ["Zr", "4f", "1/3", "2/3", 0.1312], ["C", "4f", "1/3", "2/3", 0.5712], ["Sb", "2b", 0, 0, 0.25]]}}, "notes_on_the_results": {"notes": ["Through its 6 C, Zr1 shares edges with 12 Zr, and corners with 6 Zr (Zr–C–Zr 175°). Through its 3 C, Zr2 shares edges with 3 Zr, and corners with 9 Zr (Zr–C–Zr 97 to 175°). That count leaves out Sb.", "The relaxed crystal is itself among the listed phases, one from OQMD.", "No lower state came from starting with parallel or opposed spins."]}, "run_times": {"relaxation_and_ground_state": ["The learned potential PET-MAD, first guess at the structure, which DFT may not use (12 atoms): 17 s on 4 vCPUs (AMD EPYC).", "r²SCAN single point, 7 runs (12 atoms): from 9 s (200 k-points, light settings) to 20 s (200 k-points, spin-polarised, light settings) on 4 vCPUs (AMD EPYC), summing to 1.7 min.", "r²SCAN single point, 2 runs (24 atoms, 100 k-points, spin-polarised, light settings): 18 s each on 16 vCPUs (AMD EPYC).", "r²SCAN relaxation (12 atoms, 242 k-points, 5 steps): 8 s on 16 vCPUs (AMD EPYC).", "r²SCAN single point with band energies (12 atoms, 288 k-points, bands at 135 k-points): 10 s on 16 vCPUs (AMD EPYC).", "r²SCAN single point with density of states (12 atoms, 162 k-points, 1,296-point k-mesh for the density of states): 9 s on 16 vCPUs (Intel Xeon).", "r²SCAN+SOC single point with density of states (12 atoms, 162 k-points, 1,296-point k-mesh for the density of states): 24 s on 16 vCPUs (AMD EPYC).", "Together these used 31 vCPU-minutes."]}}